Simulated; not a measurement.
{"formula": "Mg2CdTeSe2", "space_group": "Cmc2_1", "property": "large polarons", "method": {"name": "r²SCAN+rVV10, by Fröhlich's model and Feynman's solution of it, from the band masses, the Born charges and the vibrations at Γ, with the response to a field in r²SCAN", "program": "dft", "known_error": "In our tests on six simple semiconductors and halides, the electrons' coupling lay within 20% of the value that follows from measurements in five (listed by Devreese, arXiv:cond-mat/0004497) and was half of it in CuCl (whose measured phonon we took from memory), and holes, edges of d or f bands and compounds of Pb, Bi or Po weren't tested."}, "notes": ["Spin–orbit coupling is left out. Where an edge is made of the levels of Te or Se, other than s levels, it can change that carrier's mass severalfold, and the other values change with the mass.", "Masses are in electron masses, at the polar phonons' energy from each band edge, and α is the Fröhlich coupling. The model leaves out short-range forces, which can trap a carrier whatever its α.", "The remaining notes are on the crystal's structure and ground state.", "The gap in r²SCAN+rVV10 is typically 20 to 30% too narrow, by our tests.", "With spin–orbit coupling a gap in r²SCAN+rVV10 is usually too narrow, so it needn't be nearer the real one than the gap without."], "structure": {"cell": {"a": 13.077, "b": 7.498, "c": 7.064}, "sites": [["Mg", "8b", 0.1778, 0.156, 0], ["Cd", "4a", 0, 0.3163, 0.4743], ["Te", "4a", 0, 0.3206, 0.8734], ["Se", "8b", 0.1733, 0.1613, 0.3641]], "relaxed_in": "r²SCAN+rVV10", "starting_structure": "a calculated one from the Alexandria database"}, "values": {"electron_frohlich_coupling": 0.621, "electron_polaron_binding_meV": 19, "electron_polaron_mass_m_e": 0.21, "hole_frohlich_coupling": 1.45, "hole_polaron_binding_meV": 45, "hole_polaron_mass_m_e": 1.4, "mean_longitudinal_polar_phonon_meV": 31}, "ground_state": {"method": "r²SCAN+rVV10", "program": "dft", "energy_above_hull_meV_per_atom": 57, "magnetic_order": "none"}, "notes_on_the_results": {"notes": ["ε∞ is 5.16 and ε₀ is 7.90, and 1/ε∞ − 1/ε₀, as a mean over directions, is 0.0672. The longitudinal polar modes that screen most lie between 18 and 39 meV.", "Electrons, at Γ: the conductivity mass is 0.19, and α uses ⟨√m⟩² = 0.19. Summed over the polar modes, α is 0.62, and with a mean phonon of 31 meV the length √(ħ/2mω) is 25.8 Å. The polaron is bound by 19.3 meV, and its mass is 0.21.", "Holes, at Γ: the conductivity mass is 0.97, and α uses ⟨√m⟩² = 1.0. Summed over the polar modes, α is 1.45, and with a mean phonon of 31 meV the length √(ħ/2mω) is 11.2 Å. The polaron is bound by 45.3 meV, and its mass is 1.4. With the band's anisotropy, the coupling adds to the polaron's mass, to first order, as α = 1.95 would in a round band. By direction and band, the masses run from about 0.21 to 2.2 or more, so one mass stands for them only roughly. The band is no ellipsoid, and by a rough estimate its warping could change the polaron's mass by a tenth to a fifth.", "Each band within 0.12 eV of an edge is calculated out to 0.4 Å⁻¹ from it, and interpolated smoothly between the calculated directions. The conductivity mass is from the carriers' mean squared speed in those bands, by Boltzmann's weights. Their kT is set to two fifths of the phonons' energy, so that a parabolic band's current would be carried at that energy.", "For the coupling and the range of masses, a band is taken as a parabola in each direction, which understates α and the polaron's mass where it flattens further out. Where it doesn't reach the phonons' energy, the parabola is fitted where it comes nearest to that, and is rough. In the coupling, a split-off band counts by its Boltzmann factor at 300 K, or is left out if it's over 0.04 eV away and flat in some direction. A polaron's mass is the conductivity mass times the factor that Feynman's whole solution gives for the ellipsoid that best fits its band."]}, "run_times": {"this_property": ["r²SCAN+rVV10 finite-difference Γ-point phonons with their ground state (12 atoms, 48 k-points): 6.8 min on 4 vCPUs (Intel Xeon Platinum 8488C).", "r²SCAN DFPT permittivity and Born charges with their ground state (12 atoms, 48 k-points, further k-points of its own for the field's response): 2.1 min on 4 vCPUs (Intel Xeon 6975P-C).", "r²SCAN+rVV10 single point with band energies (12 atoms, 36 k-points, bands at 56 k-points): 18 s on 16 vCPUs (AMD EPYC).", "Together these used 41 vCPU-minutes."]}}